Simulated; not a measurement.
{"formula": "Sr3Cr2O8", "space_group": "C2", "property": "relaxed structure and ground state", "method": {"name": "r²SCANh", "program": "dft", "in_general": "The crystal is relaxed with density functional theory in a plane-wave PAW code, using r²SCANh, a hybrid of r²SCAN with a tenth of exact exchange, with spin. DFT starts from a learned potential's guess (PET-MAD or PET-OMat) where that lies near the starting structure, and from the starting structure too where the guess goes far. A few collinear magnetic orders are tried wherever a moment survives, and the relaxation keeps the starting symmetry unless such an order lowers it. All this is at 0 K, for perfectly ordered crystals, without zero-point energy, spin–orbit coupling, a Hubbard U or long-range dispersion forces. Here r²SCAN relaxes each crystal first and searches its magnetic orders. r²SCANh then relaxes it again on a coarser k-mesh, and its energy is corrected to the usual mesh by the change that r²SCAN shows between the two. That leaves an error of about 2 meV per atom in an insulator, and up to 20 in a metal. Where both functionals give a crystal no moments and a gap of over 0.15 eV, and r²SCAN shows that the coarser mesh displaces its structure, that is corrected in the same way."}, "caution": "Some of these results are doubtful; see the notes after them.", "values": {"volume_Å3_per_atom": 13.76, "density_g_per_cm3": 4.59, "formation_energy_eV_per_atom": -2.654, "band_gap_eV": 1.5, "least_direct_gap_eV": 1.55, "magnetic_order": "ferromagnetic", "net_spin_moment_μB_per_formula_unit": 2.0, "largest_atomic_spin_moment_μB": 0.76}, "structure": {"cell": {"a": 9.603, "b": 5.555, "c": 7.422, "beta": 115.39}, "sites": [["Sr", "2a", 0, 0, 0], ["Sr", "4c", 0.2029, 0.9648, 0.6096], ["Cr", "4c", 0.0942, 0.4659, 0.7829], ["O", "4c", 0.0131, 0.718, 0.2972], ["O", "4c", 0.0202, 0.2224, 0.3125], ["O", "4c", 0.1744, 0.4242, 0.0294], ["O", "4c", 0.2307, 0.4705, 0.6956]], "relaxed_in": "r²SCANh", "starting_structure": "a measured one from the Crystallography Open Database", "before_relaxation": {"space_group": "R-3m", "cell": {"a": 5.562, "c": 20.221}, "sites": [["Sr", "3a", 0, 0, 0], ["Sr", "6c", 0, 0, 0.203], ["Cr", "6c", 0, 0, 0.405], ["O", "6c", 0, 0, 0.323], ["O", "18h", 0.164, 0.836, 0.103]]}}, "measured": ["Measured at an unlisted temperature, in space group R-3m: a = 5.562 Å and c = 20.221 Å (Cuno and Müller-Buschbaum, Zeitschrift für anorganische und allgemeine Chemie, 1989; COD 2002131). The relaxed volume is 1.0% smaller. The relaxed crystal is less symmetric than the measured one: its cell's shape differs by strains of up to 0.3%, and its atoms are displaced by up to 0.22 Å."], "notes_on_the_results": {"notes": ["Relaxed Sr₃Cr₂O₈: space group C2, 13 atoms in the primitive cell, 13.76 Å³ per atom, 4.59 g/cm³", "The crystal began in space group R-3m with 13 atoms in the primitive cell, and lost some of that symmetry.", "Neighbours: Sr1 has 10 O (8 at 2.56 to 2.84 and 2 at 3.25 Å) [2 more O at 3.57 Å]. Sr2 has 10 O at 2.43 to 2.88 Å. Cr has 4 O (1 at 1.67 and 3 at 1.69 Å) [CrO₄ tetrahedron, angles 105 to 115°]. O1, O2 and O4 have 1 Cr at 1.69 Å and 4 Sr at 2.56 to 2.88 Å. O3 has 1 Cr at 1.67 Å and 3 Sr (1 at 2.43, 1 at 2.84 and 1 at 3.25 Å). The shortest Sr–Cr distance is 3.37 Å, Sr–Sr 3.52 Å and Cr–Cr 3.79 Å.", "Formation energy: −2.654 eV per atom, from fcc Sr (space group Fm-3m, ferromagnetic in the lowest state that our search found in r²SCANh, unlike the real metal; the moments lower it by about 15 meV per atom), antiferromagnetic bcc Cr (space group Im-3m) and O₂ molecules.", "Magnetism: ferromagnetic, with a net moment of 2.00 μB per formula unit (μ₀M = 0.130 T). The moments within atomic spheres, whose radii are about 0.4 of each atom's shortest bond and so grow with it, are Cr 0.76 μB. r²SCAN's lowest order has no gap, so the orders were also searched in r²SCAN with a U, and its best with opposed spins was then relaxed in r²SCANh too. In r²SCANh that lies 3.6 meV per Cr above parallel spins. In r²SCAN itself, the best order with opposed spins lies within 0.1 meV per Cr of parallel spins.", "r²SCAN had relaxed the crystal to 13.84 Å³ per atom.", "The first relaxation, in r²SCAN, ended with no gap, so r²SCANh was also started from the starting structure. That start ended within 4 meV per atom of the first, which is too near to rank them on these k-meshes. The first one's result is given.", "Band gap (r²SCANh): 1.50 eV, indirect, from the zone-boundary point k = (0.5, 0.5, 0) to a point near k = (0.38, 0.24, 0.37). Both edges belong to the majority spin. The least direct gap within one spin is 1.55 eV, at the zone-boundary point k = (0.5, 0.5, 0). On this structure r²SCAN's gap is 0.23 eV, and its least direct gap within one spin is 0.29 eV. Here k is in the reciprocal axes of the conventional cell."]}, "run_times": {"this_calculation": ["r²SCAN single point, 31 runs: from 5 s (13 atoms, 128 k-points, light settings) to 3.1 min (13 atoms, 108 k-points, spin-polarised, light settings) on 4 vCPUs, summing to 17 min.", "r²SCAN single point, 37 runs (spin-polarised): from 6 s (26 atoms, 64 k-points, light settings) to 5.5 min (26 atoms, 392 k-points) on 16 vCPUs, summing to 37 min.", "r²SCAN relaxation, 6 runs (spin-polarised): from 93 s (13 atoms, 245 k-points, 6 steps) to 10 min (26 atoms, 120 k-points, 10 steps) on 16 vCPUs, summing to 30 min.", "r²SCAN+U single point, 30 runs: from 4 s (13 atoms, 108 k-points, light settings) to 1.8 min (13 atoms, 245 k-points, spin-polarised) on 4 vCPUs, summing to 14 min.", "r²SCAN+U single point, 8 runs (26 atoms, spin-polarised, light settings): from 10 s (64 k-points) to 26 s (54 k-points) on 16 vCPUs, summing to 2.1 min.", "r²SCAN+U search for the lowest filling of the orbitals, 4 runs (13 atoms, 16 k-points, spin-polarised, light settings): 8 to 84 s each on 4 vCPUs, summing to 2.9 min.", "r²SCANh single point, 17 runs (spin-polarised): from 94 s (13 atoms, 45 k-points) to 15 min (26 atoms, 32 k-points) on 16 vCPUs, summing to 1.8 h.", "r²SCANh single point, 2 runs (26 atoms, 49 k-points, spin-polarised): 5.7 to 7.3 min each on 32 vCPUs (Intel Xeon).", "PBEsol+U single point, 27 runs (spin-polarised): from 4 s (13 atoms, 16 k-points) to 50 s (26 atoms, 9 k-points) on 4 vCPUs, summing to 5.5 min.", "PBEsol+U single point (26 atoms, 9 k-points, spin-polarised): 28 s on 16 vCPUs (Intel Xeon).", "PBEsol+U search for the lowest filling of the orbitals, 8 runs (spin-polarised, light settings): from 41 s to 5.5 min (both of those: 26 atoms, 9 k-points) on 4 vCPUs, summing to 12 min.", "r²SCANh relaxation (26 atoms, 49 k-points, spin-polarised, 6 steps): 21 min on 32 vCPUs (AMD EPYC).", "r²SCANh relaxation, 6 runs (spin-polarised): from 7.5 min (13 atoms, 98 k-points, 2 steps) to 2.6 h (26 atoms, 32 k-points, 10 steps) on 16 vCPUs, summing to 6.9 h.", "PBEsol+U single point, with its SCF unconverged (13 atoms, 16 k-points, spin-polarised): 22 s on 4 vCPUs (AMD EPYC).", "r²SCAN single point with band energies, 2 runs (13 atoms, 525 k-points, spin-polarised): 41 s (bands at 52 k-points) and 2.5 min (bands at 189 k-points) on 16 vCPUs.", "r²SCANh single point with band energies (13 atoms, 45 k-points, bands at 5 k-points, spin-polarised): 2.2 min on 16 vCPUs (AMD EPYC).", "Together these used 181 vCPU-hours."]}}